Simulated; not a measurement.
{"formula": "AgSb3", "space_group": "R-3m", "property": "electric field gradients and quadrupole couplings", "method": {"name": "r²SCAN+rVV10", "program": "dft", "known_error": "In our tests on 74 crystals, 83 quadrupole couplings of various elements lay typically 10% from the measured ones, and within 25% four times in five, though small ones can be far off."}, "notes": ["The gradients are for atoms at rest. Vzz is the tensor's principal value of largest size. A coupling is the size of eQVzz/h, for the isotope's tabulated quadrupole moment Q (Stone, IAEA, INDC(NDS)-0833, 2021). A site's number counts its element's sites in the structure's order.", "Spin–orbit coupling is left out, which can move the gradients at and beside Sb. In our tests it moved some heavy elements' by next to nothing, and Bi's in Bi₂Se₃ by over half."], "caution": "Some of these results are doubtful; see the notes after them.", "values": {"sites": {"Ag": {"Vzz_1e21_V_per_m2": 0.97, "asymmetry": 0.0}, "Sb1": {"Vzz_1e21_V_per_m2": 1.6, "asymmetry": 0.0, "Vzz_axis": "along c", "isotope": "121Sb", "quadrupole_coupling_size_MHz": 21.0, "highest_NQR_line_MHz": 6.3}, "Sb2": {"Vzz_1e21_V_per_m2": 1.85, "asymmetry": 0.0, "Vzz_axis": "along c", "isotope": "121Sb", "quadrupole_coupling_size_MHz": 24.3, "highest_NQR_line_MHz": 7.3}}}, "structure": {"cell": {"a": 4.196, "c": 20.374}, "sites": [["Ag", "3a", 0, 0, 0], ["Sb", "3b", 0, 0, 0.5], ["Sb", "6c", 0, 0, 0.2576]], "relaxed_in": "r²SCAN+rVV10", "starting_structure": "a calculated one from the Alexandria database"}, "ground_state": {"method": "r²SCAN+rVV10", "program": "dft", "energy_above_hull_meV_per_atom": 110, "magnetic_order": "none"}, "notes_on_the_results": {"notes": ["By Löwdin's projections, Sb1's p orbital along the axis of Vzz holds 1.01 electrons, and the two across it 1.04 each on average; Sb2's p orbital along the axis of Vzz holds 1.12 electrons, and the two across it 1.15 each on average. These counts move charge from anions to cations, so they compare only between sites with like neighbours, and to about 0.03 electron. In our tests an imbalance of under 0.2 electron followed the gradient poorly.", "At Ag, a coarser mesh of k-points may change the gradient by up to a quarter, or by 0.04 × 10²¹ V/m² where it is small."]}, "run_times": {"this_property": ["r²SCAN+rVV10 single point with electric field gradients, 2 runs (4 atoms): 11 s (4,000 k-points) and 19 s (10,976 k-points) on 16 vCPUs (AMD EPYC).", "r²SCAN+rVV10 single point (4 atoms, 2,048 k-points): 26 s on 4 vCPUs (AMD EPYC).", "Together these used 9.7 vCPU-minutes."]}}